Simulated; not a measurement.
{"formula": "Bi4Si3O12", "space_group": "I-43d", "property": "lattice thermal conductivity", "of": {"temperature_K": 300}, "method": {"name": "the phonons' Boltzmann equation with three-phonon, four-phonon and isotope scattering, and wave-like tunnelling between branches, on forces from r²SCAN", "program": "The DFT code, phono3py 4.13 and FourPhonon 1.3, with our own scripts for the force constants", "known_error": "In our test of r²SCAN near 300 K on 44 crystals that are bonded in three dimensions, it lay typically 13% above single crystals' measured values and 50% above polycrystals', and one in ten was off by a factor of 2."}, "notes": ["The conductivity is a mean over directions, for the perfect lattice as it is at 0 K, whether or not that survives to this temperature.", "The force constants were fitted to the forces in 38 randomly displaced supercells, with Born charges found by perturbation theory with r²SCAN.", "The strongest bonds set the cubic forces' share, which says little of a loosely held atom.", "The carriers' medians are weighted by the heat that each mode carries, and that of the free path needn't be the product of the other two. These medians follow whichever modes still carry the heat, so more scattering can raise them.", "Branches are counted from the lowest at each wavevector.", "The phonons' mesh has 125 wavevectors, and a listed mode's share of the heat is that of all its equivalent wavevectors together. The modes nearest Γ also stand for the longer waves that the mesh misses, so their shares, and those of the lowest frequencies, depend on the mesh.", "Tunnelling between branches is in the conductivity, and is left out of the shares of the heat and of the medians. Tunnelling isn't calculated again for any figure in grains, with one isotope or without four-phonon scattering.", "The grains' walls are taken to scatter every phonon.", "Wavevectors q are in the reciprocal axes of the conventional cell.", "The vibrations are calculated without spin–orbit coupling, which can shift them with such heavy atoms.", "The remaining notes are on the crystal's structure and ground state.", "With spin–orbit coupling a gap in r²SCAN is usually too narrow, so it needn't be nearer the real one than the gap without."], "caution": "The crystal's structure or ground state is in some doubt; see the notes after the results.", "values": {"conductivity_W_per_m_K": 2.5, "isotopically_pure_conductivity_W_per_m_K": 2.6, "conductivity_in_100_nm_grains_W_per_m_K": 1.6, "lattice_thermal_diffusivity_mm2_per_s": 1.2, "isochoric_heat_capacity_MJ_per_m3_K": 2.09, "heat_carriers": {"median_free_path_nm": 69, "median_speed_km_per_s": 2.4, "median_lifetime_ps": 24, "percent_of_heat_capacity_that_carries_half_the_heat": 0.35}, "frequency_below_which_heat_is_carried_cm-1": {"50%": 32, "90%": 108}, "percent_of_heat_by_frequency_cm-1": {"0 to 50": 79, "50 to 75": 7, "75 to 100": 3, "100 to 125": 2, "125 to 150": 1, "150 to 175": 1, "175 to 200": 1, "200 to 225": 1, "225 to 250": 1, "over 250": 4}, "percent_of_heat_by_branch": {"1": 35, "2": 29, "3": 18, "4": 0, "5": 1, "6": 0, "7 to 114": 16}, "modes_that_carry_the_most_heat": [{"branch": 1, "at": "q = (1/5, 1/5, 0)", "equivalent_wavevectors": 12, "frequency_cm-1": 25, "speed_km_per_s": 2.6, "lifetime_ps": 66, "percent_of_heat": 28.0}, {"branch": 2, "at": "q = (1/5, 1/5, 0)", "equivalent_wavevectors": 12, "frequency_cm-1": 25, "speed_km_per_s": 2.5, "lifetime_ps": 47, "percent_of_heat": 17.8}, {"branch": 3, "at": "q = (1/5, 1/5, 0)", "equivalent_wavevectors": 12, "frequency_cm-1": 38, "speed_km_per_s": 3.3, "lifetime_ps": 23, "percent_of_heat": 15.3}, {"branch": 2, "at": "q = (2/5, 1/5, 1/5)", "equivalent_wavevectors": 24, "frequency_cm-1": 40, "speed_km_per_s": 1.7, "lifetime_ps": 19, "percent_of_heat": 5.3}, {"branch": 2, "at": "q = (2/5, 0, 0)", "equivalent_wavevectors": 6, "frequency_cm-1": 32, "speed_km_per_s": 1.9, "lifetime_ps": 27, "percent_of_heat": 2.6}, {"branch": 1, "at": "q = (2/5, 0, 0)", "equivalent_wavevectors": 6, "frequency_cm-1": 32, "speed_km_per_s": 1.9, "lifetime_ps": 27, "percent_of_heat": 2.6}, {"branch": 1, "at": "q = (2/5, 1/5, 1/5)", "equivalent_wavevectors": 24, "frequency_cm-1": 36, "speed_km_per_s": 1.2, "lifetime_ps": 18, "percent_of_heat": 2.4}, {"branch": 3, "at": "q = (2/5, 0, 0)", "equivalent_wavevectors": 6, "frequency_cm-1": 51, "speed_km_per_s": 2.5, "lifetime_ps": 13, "percent_of_heat": 2.2}], "heat_capacity_weighted_anharmonic_linewidth_percent_of_frequency": 2.4, "cubic_forces_at_classical_thermal_displacements_percent_of_harmonic": 13, "four_phonon_percent_of_heat_carrying_phonons_scattering": 10, "tunnelling_percent_of_conductivity": 17}, "measured": ["The measured thermal conductivity of the lattice is 3.29 W/(m K), at 298 K, on a single crystal (Shen et al., Chinese Physics Letters, 2012).", "Defects scatter too, so a real sample's value tends to lie below a perfect crystal's.", "Measured: thermal conductivity 2.82 W/(m K) (ceramic, sintered tape).", "Measured: thermal conductivity 2.82 W/(m K) (ceramic, sintered at 900 °C)."], "structure": {"cell": {"a": 10.311}, "sites": [["Bi", "16c", 0.0839, 0.0839, 0.0839], ["Si", "12a", 0.375, 0, 0.25], ["O", "48e", 0.038, 0.1179, 0.6903]], "relaxed_in": "r²SCAN", "starting_structure": "a measured one from the Crystallography Open Database"}, "ground_state": {"method": "r²SCAN", "program": "dft", "energy_above_hull_meV_per_atom": 0, "magnetic_order": "none"}, "notes_on_the_results": {"notes": ["The conductivity would be 9% higher without four-phonon scattering, and unchanged in the relaxation-time approximation.", "Our own correction for the longest sound waves, which phono3py's mesh samples poorly, gives 23% of the conductivity.", "A separate calculation of its harmonic spectrum, by frozen waves, found no imaginary mode at its own wavevectors.", "The remaining notes are on the crystal's structure and ground state.", "The ground state's band edges weren't searched for again with spin–orbit coupling, so its gap with that may be too wide.", "Without spin–orbit coupling, a wide gap in r²SCAN of an oxide of Bi is typically within about 10% of the measured edge of absorption."]}, "run_times": {"this_property": ["Drawing of randomly displaced supercells: 3 s on 4 vCPUs (AMD EPYC).", "r²SCAN single point, 42 runs: from 16 s (114 atoms, 4 k-points) to 3.0 min (190 atoms, 4 k-points) on 16 vCPUs, summing to 37 min.", "r²SCAN DFPT permittivity and Born charges with their ground state (38 atoms, 3×3×3 k-mesh): 4.2 min on 4 vCPUs (Intel Xeon 6975P-C).", "phono3py and FourPhonon, phonon Boltzmann transport with three-phonon scattering and randomly sampled four-phonon processes, after a fit of force constants to given forces (38 atoms, 125 three-phonon q-points): 2.1 min on 16 vCPUs (Intel Xeon).", "Together these used 11 vCPU-hours."]}}